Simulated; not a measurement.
{"material": "anatase TiO₂ with 2 In for Ti and 1 O vacancy in 12 formula units, in the lowest arrangement found, stress-free", "wanted": "its permittivity, soft modes and gap, as a capacitor's dielectric", "series": ["anatase TiO₂ with 2 M for Ti and 1 O vacancy in 12 formula units, in the lowest arrangement found, stress-free: M changes", "anatase TiO₂ with n times 2 In for Ti and 1 O vacancy, in the lowest arrangement found, stress-free: the share changes"], "method": "Plane-wave PAW DFT in VASP 6.6.1 (a patched build, r10 and r13), at 0 K and without spin, in a neutral periodic cell, Ti₁₀In₂O₂₃. It has a cutoff of 600 eV, mostly the GW potentials, a correction for Pulay stress, and 16 k-points, moved a quarter of a step off Γ. The learned potential PET-MAD relaxed all 76 distinct arrangements of the added and missing atoms. It then searched for distortions from 222 shaken starts, and PBEsol relaxed its lowest 3 minima and went on from the lowest. The arrangements had two searches, of which the second and longer favoured symmetric ones, and replaced the first only if PBEsol put it 3 meV per formula unit lower. Each functional relaxed the atoms and the lattice itself, and went on downhill wherever a vibration at Γ was unstable, alone or with a strain, whose stiffness was taken from the learned potential. So only distortions with this cell's period were tried. PBEsol had put another form of the anatase cell, with 2.3% less volume, within 4 meV per formula unit of its own, so r²SCAN+rVV10 and the LDA then relaxed it too. Since the functionals then had different forms of the anatase cell, PBEsol relaxed another functional's form too. That gave no minimum of this phase over 0.5 meV per formula unit below the one that each functional already had, which may be such a form itself. Each functional's values are for the lowest minimum of this phase that it reached, to within 0.5 meV per formula unit, and any force constants that it takes from PBEsol are for PBEsol's own relaxation of that form or of its start. Force constants are by central differences: along all 102 directions in PBEsol, and along the soft and polar ones (20 in r²SCAN+rVV10 and 25 in the LDA) in the others, with PBEsol's between the rest. Optical permittivities and Born charges are by perturbation theory, which VASP doesn't have for meta-GGAs. So each permittivity that is labelled r²SCAN+rVV10 has that functional's structure and forces, but PBEsol's optical part and Born charges on that structure. For fields of 1 MV/cm, the atoms are relaxed at fixed strain under the field's forces on their zero-field Born charges, with the symmetry that the field leaves. Gaps are on a finer mesh through Γ. A hybrid's is for the r²SCAN+rVV10 structure, as PBEsol's gap there plus the hybrid's change from it on a coarse mesh. The dielectric-dependent hybrid is PBE0 with its share of exact exchange set to 1 over PBEsol's mean optical permittivity there.", "definitions": "Permittivities are relative and at fixed strain, for one domain with classical ions at 0 K, and have no part from moving walls, hopping defects or carriers. a, b and c are the conventional axes of the ideal anatase structure, as this cell deforms them. Where it shears them, values along a, b and c are along the three perpendicular directions that lie nearest to them. A mean is a third of the trace. A numerical range is for every force constant being 0.1 eV/Å² stiffer or softer, and a permittivity is given as over a value where a direction that carries a dipole is too flat to resolve. The permittivity between two fields is the change in electric displacement over the change in field, each applied to the relaxed cell. An axis's soft mode is the lowest transverse vibration that gives at least a tenth of the ions' permittivity along it, or else the one that gives most. Where several give about a tenth, a slight change in the forces can change which that is. A negative frequency is an imaginary one. A polar distortion is one that allows a polarisation which the ions on their ideal sites wouldn't, and may be only a dopant's off-centring. Shifts are from the nearest ideal sites, less the anions' mean shift. Their polarisation has no part from the electrons, and includes that of the atoms that move around a dopant or vacancy, which isn't ferroelectricity. Space groups hold within 0.012 Å, and coordinations are Hoppe's effective ones. A cell's framework is the bonds of the cations on Ti's sites, up to 1.3 times each one's mean length. The cell counts as its phase while it keeps most of the ideal framework's bonds, gains few others, and keeps roughly its shape, so it may be tilted, distorted, or rebuilt around a dopant.", "known_errors": ["Against measurements, where the first method is judged by marks that were set beforehand. In these checks alone, a cell with any polar distortion counts as having a 1/ε of 0, since none of the measured crystals is ferroelectric.", "1/ε of rutile, anatase, SnO₂ and GeO₂ at room temperature, in r²SCAN+rVV10, PBEsol and the LDA: 7 values are off by a mean 27%, 31% and 21%, or with signs −23%, −31% and −19% (mark 20%). That misses.", "1/ε of rutile, titanates and BaZrO₃ under 50 K, in r²SCAN+rVV10, PBEsol and the LDA: 6 values are off by a mean 32%, 49% and 31%, or with signs −27%, −49% and −2.7% (mark 20%). That misses.", "1/ε between undoped oxides or their axes, in r²SCAN+rVV10, PBEsol and the LDA: 20 changes are off by 23%, 24% and 26% of their mean size (mark 50%); the sign is right in 20, 20 and 20 of 20 (mark 80%). That passes. Scored again afterwards, with each polar cell's own permittivity: 20 changes are off by 24%, 26% and 26% of their mean size; the sign is right in 20, 19 and 20 of 20.", "1/ε with doping or alloying, in rutile, perovskites and MgO, where Al in rutile has only a sign, in r²SCAN+rVV10, PBEsol and the LDA: 7 changes are off by 132%, 122% and 136% of their mean size (mark 50%); the sign is right in 8, 5 and 7 of 10 (mark 80%). That misses. Scored again afterwards, with each polar cell's own permittivity: 7 changes are off by 62%, 72% and 63% of their mean size; the sign is right in 8, 6 and 7 of 10.", "SrTiO₃'s permittivity between ±1 MV/cm at room temperature, from a fit that is probably extrapolated, and which of two directions in rutile a field lowers more, in r²SCAN+rVV10, PBEsol and the LDA: 1 value is off by 39%, 54% and 17%, or with signs 39%, 54% and 17% (mark 30%); the sign is right in 1, 1 and 1 of 1 (mark 100%). That misses.", "Undoped oxides' soft modes at room temperature, in r²SCAN+rVV10, PBEsol and the LDA: 11 values are off by a mean 17%, 27% and 15%, or with signs −14%, −27% and −9% (mark 15%). That misses.", "Undoped oxides' lattice constants at room temperature, in r²SCAN+rVV10, PBEsol and the LDA: 12 values are off by a mean 0.2%, 0.3% and 1.2%, or with signs −0.2%, −0.3% and −1.2% (mark 0.5%). That passes.", "Undoped oxides' optical permittivity, which for the first method is PBEsol's on its structure, in r²SCAN+rVV10, PBEsol and the LDA: 7 values are off by a mean 15%, 16% and 15%, or with signs 15%, 16% and 15% (mark 10%). That misses.", "Undoped oxides' gaps, mostly optical ones, in HSE06, the dielectric-dependent hybrid, r²SCAN+rVV10, PBEsol and the LDA: 18 values are off by a mean 8%, 6%, 29%, 42% and 40%, or with signs −2.6%, 3.0%, −29%, −42% and −40% (mark 10%); 11 changes are off by 38%, 20%, 38%, 48% and 43% of their mean size (mark 50%); the sign is right in 10, 11, 10, 9 and 10 of 11 (mark 80%). That passes.", "A ferroelectric cell's permittivity is that of one frozen domain. So a dopant or strain that makes it more polar can lower it here, and yet raise it at room temperature, by bringing the Curie point nearer. No such permittivity has a check against measurements.", "A finer k-mesh moved a soft mode's force constant by up to 0.1 eV/Å² in rutile, anatase and SrTiO₃, which is about 3% of a permittivity of 100, and 30% of one of 1,000. Equivalent axes can differ by as much. Four cases were repeated whole on finer meshes, which moved their gaps by under 1%.", "In the first 63 repeats in Quantum ESPRESSO, with other potentials, PBEsol's 1/ε differed by a median 3%. Soft crystals differed more: KTaO₃'s permittivity was about 330 here and 2,500 there, and BaO's 109 and 75.", "A doped cell is one arrangement, and not an average over them. So the arrangement, and the cell's shape, can decide the sign of a change, and of a trend with the share.", "The learned potential slightly favours polar forms. Of the first 135 cells that were searched again from another seed, two ended lower, by 1 and 4 meV per formula unit. "], "doubts": ["Some of these results are doubtful; see the notes after them."], "static_permittivity_along_a_b_c": {"r²SCAN+rVV10": [38.1, 40.1, 22.7], "PBEsol": [41.5, 39.9, 22.7], "LDA": [34.0, 35.1, 22.0]}, "mean_static_permittivity": {"r²SCAN+rVV10": 33.6, "PBEsol": 34.7, "LDA": 30.4}, "principal_static_permittivities": {"r²SCAN+rVV10": [22.6, 38.2, 40.1], "PBEsol": [21.6, 39.5, 43.0], "LDA": [21.8, 34.2, 35.1]}, "optical_permittivity_along_a_b_c": {"PBEsol on the r²SCAN+rVV10 structure": [5.82, 6.2, 5.78], "PBEsol": [5.91, 5.38, 5.5], "LDA": [5.82, 6.22, 5.78]}, "along each form's most polarisable axis (b in r²SCAN+rVV10 and the LDA, by r²SCAN+rVV10's values; a in PBEsol)": {"static_permittivity's_numerical_range": {"r²SCAN+rVV10": [39.6, 40.8], "PBEsol": [40.7, 42.4], "LDA": [34.7, 35.6]}, "permittivity_between_fields_of_±1_MV_per_cm": {"r²SCAN+rVV10": 40.1, "PBEsol": 40.9, "LDA": 35.1}, "polarisation_gained_in_each_field_uC_per_cm2": {"r²SCAN+rVV10": [3.46, 3.46], "PBEsol": [3.62, 3.45], "LDA": [3.02, 3.02]}, "energy_stored_in_each_field_J_per_cm3": {"r²SCAN+rVV10": [1.73, 1.73], "PBEsol": [1.81, 1.7], "LDA": [1.51, 1.51]}}, "soft_mode_along_a_b_c_per_cm": {"r²SCAN+rVV10": [258, 243, 334], "PBEsol": [264, 108, 329], "LDA": [261, 250, 339]}, "its_share_of_the_ions'_permittivity": {"r²SCAN+rVV10": [0.49, 0.61, 0.15], "PBEsol": [0.11, 0.15, 0.09], "LDA": [0.44, 0.42, 0.21]}, "the_cell's_lowest_and_highest_optical_vibration_per_cm": {"PBEsol": [76, 869]}, "gap_eV": {"r²SCAN+rVV10": 2.97, "PBEsol": 2.73, "LDA": 2.6, "HSE06": 4.13, "dielectric-dependent hybrid": 4.12}, "dielectric-dependent_hybrid's_share_of_exact_exchange": 0.169, "space_group": {"r²SCAN+rVV10": "Cm, whose arrangement is itself polar", "PBEsol": "P1, whose arrangement is itself polar", "LDA": "Cm, whose arrangement is itself polar"}, "a_b_c_A": {"r²SCAN+rVV10": [3.769, 3.777, 9.957], "PBEsol": [3.761, 3.868, 9.994], "LDA": [3.737, 3.738, 9.907]}, "angles_deg": {"r²SCAN+rVV10": [90.0, 90.3, 90.0], "PBEsol": [89.1, 90.1, 90.3], "LDA": [90.0, 90.3, 90.0]}, "volume_per_formula_unit_A3": {"r²SCAN+rVV10": 35.44, "PBEsol": 36.35, "LDA": 34.6}, "mean_polar_shift_of_Ti_along_a_b_c_A": {"r²SCAN+rVV10": [-0.022, 0.0, 0.034], "PBEsol": [-0.009, 0.006, -0.014], "LDA": [-0.022, 0.0, 0.034]}, "polarisation_of_the_ions'_shifts_by_formal_charges_uC_per_cm2": {"r²SCAN+rVV10": 5.9, "PBEsol": 2.9, "LDA": 6.1}, "what_explains_them_in_r²SCAN+rVV10": {"by_element": {"Ti": {"mean_bond_A": 1.938, "shortest_bond_A": 1.757, "coordination": 5.7, "largest_shift_A": 0.3, "mean_PBEsol_born_charge_along_a_b_c_e": [5.86, 6.13, 5.46]}, "In": {"mean_bond_A": 2.091, "shortest_bond_A": 2.018, "coordination": 5.1, "largest_shift_A": 0.15, "mean_PBEsol_born_charge_along_a_b_c_e": [3.17, 3.91, 3.66]}, "O": {"largest_shift_A": 0.62, "mean_PBEsol_born_charge_along_a_b_c_e": [-2.82, -3.01, -2.69]}}, "framework's_bonds": {"ideal": 69, "lost": 0, "new": 0}, "cations_on_the_sites_beside_each_anion_vacancy": ["In Ti Ti"], "valence_edge": {"over_the_mean_potential_at_the_oxygen_cores_eV": 122.25, "elements'_shares": {"O": 0.97}}, "conduction_edge": {"over_the_mean_potential_at_the_oxygen_cores_eV": 125.22, "elements'_shares": {"Ti": 0.93, "O": 0.06}}}, "changes": {"from": "anatase TiO₂, stress-free", "1000 over the mean static permittivity": {"r²SCAN+rVV10": 8.7, "PBEsol": 9.5, "LDA": 10.5, "methods_agree_on_the_sign": "yes"}, "the permittivity between fields of ±1 MV/cm along the most polarisable axis": {"r²SCAN+rVV10": -17.2, "PBEsol": -21.7, "LDA": -18.0, "methods_agree_on_the_sign": "yes"}, "the gap, in eV": {"r²SCAN+rVV10": 0.42, "PBEsol": 0.59, "LDA": 0.49, "HSE06": 0.44, "dielectric-dependent hybrid": 0.62, "methods_agree_on_the_sign": "yes"}}, "r²SCAN+rVV10_structure": {"cell_A": [[7.538, 0.0, -0.02], [1.872, 5.666, 4.974], [1.872, -5.666, 4.974]], "fractional_positions": {"Ti": "0.0013 0.3273 0.6652; 0.0013 0.6652 0.3273; 0.5034 0.3311 0.6681; 0.3718 0.0842 0.4298; 0.4884 0.0296 0.0296; 0.5034 0.6681 0.3311; 0.3718 0.4298 0.0842; 0.3602 0.7362 0.7362; 0.8713 0.0849 0.4197; 0.8713 0.4197 0.0849", "In": "0.0105 0.9975 0.9975; 0.8614 0.7437 0.7437", "O": "0.1017 0.1149 0.4798; 0.1017 0.4798 0.1149; 0.4229 0.5416 0.8676; 0.2740 0.2909 0.6235; 0.4628 0.2268 0.8890; 0.5976 0.1392 0.4598; 0.3778 0.2188 0.2188; 0.4229 0.8676 0.5416; 0.2740 0.6235 0.2909; 0.3537 0.9149 0.9149; 0.4848 0.5408 0.5408; 0.5976 0.4598 0.1392; 0.1125 0.7827 0.7827; 0.4628 0.8890 0.2268; 0.8632 0.5242 0.8702; 0.7719 0.2753 0.6293; 0.9960 0.2227 0.8796; 0.8961 0.2190 0.2190; 0.8632 0.8702 0.5242; 0.7719 0.6293 0.2753; 0.7433 0.9530 0.9530; 0.9815 0.5271 0.5271; 0.9960 0.8796 0.2227"}}, "notes_on_the_results": {"doubts": ["The anatase cell ends in another form in PBEsol than in r²SCAN+rVV10 and the LDA, so their values are for different structures, in which some distances differ by about 1.6 Å or more, even at one volume.", "The functionals differ more than twofold on the polarisation of its ions' shifts, so their static permittivities are for different states."]}, "run_times": ["a search with the learned potential PET-MAD (35 atoms): 203 s on 16 vCPUs (Intel Xeon).", "a search with the learned potential PET-MAD (35 atoms): 274 s on 32 vCPUs (AMD EPYC).", "PBEsol relaxation in VASP, 6 runs (35 atoms): 415 to 819 s each on 32 vCPUs (AMD EPYC, Intel Xeon).", "PBEsol forces on displaced atoms in VASP, 27 runs (35 atoms): 1,107 to 3,324 s each on 32 vCPUs (AMD EPYC, Intel Xeon).", "r²SCAN+rVV10 relaxation in VASP, 4 runs (35 atoms): 842 to 1,790 s each on 32 vCPUs (AMD EPYC, Intel Xeon).", "PBEsol permittivity and Born charges by perturbation theory in VASP, 3 runs (35 atoms): 2,627 to 4,542 s each on 32 vCPUs (AMD EPYC).", "r²SCAN+rVV10 forces on displaced atoms in VASP, 25 runs (35 atoms): 946 to 2,016 s each on 32 vCPUs (AMD EPYC, Intel Xeon).", "LDA relaxation in VASP, 3 runs (35 atoms): 350 to 1,110 s each on 32 vCPUs (AMD EPYC, Intel Xeon).", "LDA forces on displaced atoms in VASP, 12 runs (35 atoms): 419 to 2,682 s each on 32 vCPUs (AMD EPYC, Intel Xeon).", "r²SCAN+rVV10 relaxation under constant forces in VASP (35 atoms): 2,392 s on 32 vCPUs (AMD EPYC).", "r²SCAN+rVV10 levels on a fine mesh in VASP (35 atoms): 553 s on 32 vCPUs (AMD EPYC).", "PBEsol relaxation under constant forces in VASP, 2 runs (35 atoms): 446 to 615 s each on 32 vCPUs (AMD EPYC, Intel Xeon).", "PBEsol levels on a fine mesh in VASP, 3 runs (35 atoms): 409 to 619 s each on 32 vCPUs (AMD EPYC, Intel Xeon).", "LDA permittivity and Born charges by perturbation theory in VASP (35 atoms): 2,459 s on 32 vCPUs (AMD EPYC).", "LDA relaxation under constant forces in VASP (35 atoms): 769 s on 32 vCPUs (AMD EPYC).", "LDA levels on a fine mesh in VASP (35 atoms): 407 s on 32 vCPUs (AMD EPYC).", "HSE06 single point in VASP, 2 runs (35 atoms): 577 to 709 s each on 32 vCPUs (Intel Xeon).", "dielectric-dependent hybrid single point in VASP (35 atoms): 772 s on 32 vCPUs (AMD EPYC)."]}